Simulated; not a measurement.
{"formula": "Ag2SnTe3", "space_group": "Fdd2", "property": "relaxed structure and formation energy", "method": {"name": "r²SCAN+rVV10", "program": "dft", "known_error": "On compounds with a large volume per atom in our tests, it missed measured formation enthalpies by 0.06 eV per atom and volumes by 1.7% on average. Its competing phases and elements may have used any of our builds. Put on one zero, their energies agreed within 0.13 meV per atom in nine of ten, but about one magnetic run in fifty ended in another state."}, "notes": ["A learned potential took the relaxation's first steps, and DFT finished it. No distortion of lower symmetry was looked for, except any that an order of spins or orbitals brings, so the crystal may be unstable against one.", "The values with spin–orbit coupling rest on a further run, with no atom moved. All the others leave it out.", "The hull is built from a list of measured and predicted phases of these elements, in the same method. Most of those were relaxed by a learned potential and then loosely by DFT, which in a few left the potential's cell as it was.", "In our tests the cohesive energies of 22 transition metals missed by 0.4 eV per atom on average, and a compound carries its elements' errors in proportion.", "A label such as Ag1 counts that element's sites, in the structure's order.", "The formation energy is relative to fcc Ag, grey Sn and trigonal Te.", "r²SCAN+rVV10 puts Cu's and Ag's filled d levels too high, so such a compound's gap is typically 0.6 to 1.1 eV too narrow, and can close."], "caution": "Some of these results are doubtful; see the notes after them.", "values": {"formation_energy_eV_per_atom": -0.119, "energy_above_hull_meV_per_atom": 40, "cohesive_energy_eV_per_atom": 3.01, "band_gap_eV": 0.0, "states_at_fermi_level_per_eV_per_atom": 0.005, "unenhanced_sommerfeld_coefficient_mJ_per_K2_per_mol_of_atoms": 0.012, "density_g_per_cm3": 6.04, "volume_Å3_per_atom": 32.85, "magnetic_order": "none", "formation_energy_with_spin_orbit_eV_per_atom": -0.115, "band_gap_with_spin_orbit_eV": 0.0, "states_at_fermi_level_with_spin_orbit_per_eV_per_atom": 0.001, "dimensions_of_bonding": 3, "is_polar": true, "nearest_neighbours_Å": {"Ag–Te": 2.73, "Sn–Te": 2.74}, "neighbours": {"Ag1 and Ag3": "4 Te at 2.73 to 2.86 Å [AgTe₄ tetrahedron, angles 101 to 120°]", "Ag2": "4 Te (2 at 2.73 and 2 at 2.76 Å) [AgTe₄ tetrahedron, angles 106 to 120°]", "Sn": "4 Te (2 at 2.74, 1 at 2.85 and 1 at 2.86 Å) [SnTe₄ tetrahedron, angles 103 to 116°]", "Te1": "2 Ag at 2.83 and 2.86 Å and 2 Sn at 2.85 and 2.86 Å", "Te2 and Te3": "3 Ag at 2.73 to 2.77 Å and 1 Sn at 2.74 Å"}, "lowest_mixture_of_other_formulas": [{"formula": "AgSnTe2", "space_group": "R-3m", "share_of_atoms": 0.667, "formation_energy_eV_per_atom": -0.208, "structure_is_by_analogy": true}, {"formula": "Ag2Te", "space_group": "P2_1/c", "share_of_atoms": 0.25, "formation_energy_eV_per_atom": -0.081, "structure_is_from": "the Materials Project"}, {"formula": "Te", "share_of_atoms": 0.083}], "energy_above_that_mixture_meV_per_atom": 40}, "measured": ["Measured on Ag2SnTe3 (phase not stated): band gap 0.08 eV (electrical).", "Measured on Ag2SnTe3 (phase not stated): band gap 0.08 eV (thermal gap, transport)."], "structure": {"cell": {"a": 9.09, "b": 27.356, "c": 12.682}, "sites": [["Ag", "8a", 0, 0, 0], ["Ag", "8a", 0, 0, 0.4868], ["Ag", "16b", 0.0185, 0.1726, 0.4916], ["Sn", "16b", 0.0143, 0.3342, 0.4931], ["Te", "16b", 0.003, 0.0812, 0.8624], ["Te", "16b", -0.0007, 0.4137, 0.8784], ["Te", "16b", 0.0053, 0.2467, 0.8659]], "relaxed_in": "r²SCAN+rVV10", "before_relaxation": {"source": "a calculated one from the Alexandria database", "space_group": "Fdd2", "cell": {"a": 9.217, "b": 27.699, "c": 12.93}, "sites": [["Ag", "8a", 0, 0, 0], ["Ag", "8a", 0, 0, 0.4895], ["Ag", "16b", 0.0139, 0.1704, 0.4895], ["Sn", "16b", 0.0149, 0.3336, 0.4925], ["Te", "16b", 0.0021, 0.0812, 0.8628], ["Te", "16b", 0.0025, 0.415, 0.8757], ["Te", "16b", 0.0047, 0.2477, 0.8659]]}}, "notes_on_the_results": {"notes": ["The states at the Fermi level are averaged over about 0.1 eV. The mesh of k-points doesn't resolve so few, so they and the Sommerfeld coefficient are only rough.", "Through its 4 Te, Ag1 shares corners with 6 Ag (Ag–Te–Ag 103 to 111°) and 6 Sn. Through its 4 Te, Ag2 shares corners with 8 Ag (Ag–Te–Ag 104 to 118°) and 4 Sn. Through its 4 Te, Ag3 shares corners with 7 Ag (Ag–Te–Ag 103 to 118°) and 5 Sn. Through its 4 Te, Sn shares corners with 10 Ag and 2 Sn (Sn–Te–Sn 104°).", "Another structure of this formula, one built by analogy in space group Cc, lies 1 meV per atom below the crystal, which counts as a tie, and has nearly the same volume.", "No moments survive from a start with parallel spins.", "Any gap is under 0.05 eV, as the valence and conduction bands touch or nearly do. They are at most 0.03 eV apart.", "With spin–orbit coupling any gap is at most 0.03 eV."]}, "run_times": {"relaxation_and_ground_state": ["The learned potential PET-MAD, first guess at the structure, which DFT may not use (24 atoms): 18 s on 4 vCPUs (AMD EPYC).", "r²SCAN+rVV10 single point, 4 runs (24 atoms): from 28 s (15 k-points, spin-polarised) to 34 s (72 k-points) on 16 vCPUs (AMD EPYC), summing to 2.0 min.", "r²SCAN+rVV10 single point (24 atoms, 25 k-points, light settings): 55 s on 4 vCPUs (AMD EPYC).", "r²SCAN+rVV10 relaxation (24 atoms, 32 k-points, 7 steps): 49 s on 16 vCPUs (AMD EPYC).", "r²SCAN+rVV10 single point with band energies, 4 runs (24 atoms, 32 k-points): from 22 s (bands at 4 k-points) to 59 s (bands at 45 k-points) on 16 vCPUs (AMD EPYC), summing to 2.4 min.", "r²SCAN+rVV10 single point with density of states (24 atoms, 32 k-points, 256-point k-mesh for the density of states): 1.8 min on 16 vCPUs (AMD EPYC).", "r²SCAN+rVV10+SOC single point with density of states (24 atoms, 32 k-points, 256-point k-mesh for the density of states): 23 min on 16 vCPUs (AMD EPYC).", "r²SCAN+rVV10+SOC single point with band energies (24 atoms, 32 k-points, bands at 10 k-points): 97 s on 16 vCPUs (AMD EPYC).", "Together these used 8.4 vCPU-hours."]}}